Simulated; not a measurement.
{"formula": "Mg2BrCl3", "space_group": "R-3m", "property": "spin–orbit splittings at the band edges", "method": {"name": "r²SCAN with spin–orbit coupling", "program": "dft", "known_error": "In our tests on 11 semiconductors with no atom heavier than tellurium, r²SCAN's split-off energies were typically 5% under the measured ones (in Carrier and Wei, arXiv:cond-mat/0403409), while its gaps are usually too narrow, and its spin splittings have had only one test against measurement (Sakano et al., arXiv:1205.3005)."}, "notes": ["The bands, and so the gap, were made self-consistent with spin–orbit coupling, with no atom moved.", "The crystal has an inversion, which with time reversal keeps every level twofold, so no band's spins are split.", "The remaining notes are on the crystal's structure and ground state.", "The gap of a halide in r²SCAN+rVV10 is typically 25 to 35% too narrow, by our tests."], "values": {"r²SCAN_gap_without_the_coupling_eV": 6.04, "r²SCAN_gap_with_the_coupling_eV": 5.97, "valence_top_at": "Γ", "conduction_bottom_at": "Γ", "valence_spin_splitting_meV": 0, "valence_spin_splitting_coefficient_α_eV_Å": 0, "conduction_spin_splitting_meV": 0, "conduction_spin_splitting_coefficient_α_eV_Å": 0}, "structure": {"cell": {"a": 7.346, "c": 18.01}, "sites": [["Mg", "3a", 0, 0, 0], ["Mg", "9e", 0.5, 0, 0], ["Br", "6c", 0, 0, 0.2459], ["Cl", "18h", 0.1657, 0.8343, 0.5921]], "relaxed_in": "r²SCAN+rVV10", "starting_structure": "a calculated one from the Alexandria database"}, "ground_state": {"method": "r²SCAN+rVV10", "program": "dft", "energy_above_hull_meV_per_atom": 5, "magnetic_order": "none"}, "notes_on_the_results": {"notes": ["Without the coupling, neither edge is a threefold level that lies clear of the other bands, so no split-off energy is given."]}, "run_times": {"this_property": ["r²SCAN single point, 2 runs (12 atoms): 6 s (3×3×3 k-mesh) and 7 s (5×5×5 k-mesh) on 4 vCPUs.", "r²SCAN single point with band energies, 2 runs (12 atoms, 3×3×3 k-mesh): 6 s (bands at 3 k-points) and 8 s (bands at 32 k-points) on 4 vCPUs (AMD EPYC).", "r²SCAN+SOC single point with band energies (12 atoms, 3×3×3 k-mesh, with a search for the band edges over many further k-points): 8 s on 16 vCPUs (AMD EPYC).", "Together these used 3.9 vCPU-minutes."]}}